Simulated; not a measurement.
{"formula": "SrYF5", "space_group": "C2/c", "property": "point defect", "of": {"defect": "O on F's site", "site": ["F", "4e", 0, 0.8757, 0.25]}, "method": {"name": "HSE06 supercell at one k-point, with the atoms held where r²SCAN left them after a search in PBEsol, and corrected for its size", "program": "VASP 6.6.1, with our DFT code for the band gap and the permittivities, and pydefect 0.10.1 for the correction"}, "notes": ["Each charge's spin was chosen at a k-point that splits degenerate levels, and in PBEsol unless another came close there, so a higher one may be the true one. Only the nearest neighbours are listed, so longer bonds may be left out.", "The remaining notes are on the crystal's structure and ground state.", "The gap of a halide in r²SCAN is typically 25 to 35% too narrow, by our tests."], "caution": "Some of these results are doubtful; see the notes after them.", "structure": {"cell": {"a": 4.289, "b": 15.66, "c": 5.673, "beta": 93.2}, "sites": [["Sr", "4e", 0, 0.1766, 0.25], ["Y", "4e", 0, 0.4239, 0.25], ["F", "4e", 0, 0.8757, 0.25], ["F", "8f", 0.0081, 0.3106, 0.0007], ["F", "8f", 0.2354, 0.4617, 0.6028]], "relaxed_in": "r²SCAN", "starting_structure": "a calculated one, made by putting other elements into a structure from the Materials Project or the Crystallography Open Database and relaxing it with the learned potential PET-OMat"}, "values": {"host_band_gap_eV": 9.48, "stable_charges": [3, 2, 1, 0, -1], "transition_levels": [{"charges": "+3/+2", "above_valence_band_eV": 0.75, "below_conduction_band_eV": 8.73}, {"charges": "+2/+1", "above_valence_band_eV": 0.78, "below_conduction_band_eV": 8.7}, {"charges": "+1/0", "above_valence_band_eV": 1.94, "below_conduction_band_eV": 7.54}, {"charges": "0/-1", "above_valence_band_eV": 4.08, "below_conduction_band_eV": 5.41}]}, "ground_state": {"method": "r²SCAN", "program": "our DFT code", "energy_above_hull_meV_per_atom": 16, "magnetic_order": "none"}, "notes_on_the_results": {"notes": ["Charges from +3 to −1 were calculated, in a supercell of 56 atoms whose images lie 9.8 Å apart. There, at one mean-value k-point, away from Γ, VASP relaxed 22 defect structures with PBEsol, and then, with r²SCAN, the best at each charge that the defect held. A relaxation stops, often at its first step in the second functional, once it is predicted to gain under 4 meV more in the first or 8 meV in the second, and that gain is counted. One that runs out of steps may have up to 50 meV left. The size correction (after Kumagai and Oba) uses a static permittivity of 8 to 32 by axis. Of three sites it is on the one that is lowest at a charge of −1, by 0.08 and 0.11 eV in PBEsol. Its other charges were started only there, and on another site its levels may differ.", "VASP then ran HSE06 on five of the defect's structures and on the perfect cell, with the atoms held. Those are the states that were stable in r²SCAN or might become so, and the hybrid hasn't tested any other charge. The valence-band top is the perfect cell's highest level, moved by r²SCAN's step from its k-point to the true top, and the gap of 9.5 eV is HSE06's by our DFT code.", "As the Fermi level rises through the gap, the defect's charge goes from +3 to +2, then +1, then 0, then −1. (+3/+2) lies 0.75 eV above the valence-band top and 8.73 eV below the conduction-band bottom. (+2/+1) lies 0.78 eV above the valence-band top and 8.70 eV below the conduction-band bottom. (+1/0) lies 1.94 eV above the valence-band top and 7.54 eV below the conduction-band bottom. (0/−1) lies 4.08 eV above the valence-band top and 5.41 eV below the conduction-band bottom.", "Counting from the valence-band top, the study from r²SCAN's energies, in the same gap, has (+3/+2) at 0.72 eV; (+2/+1) at 0.82 eV; (+1/0) at 1.99 eV; (0/−1) at 4.00 eV.", "At a charge of −1, it has 2 Y at 2.14 Å and 4 F at 2.76 to 2.80 Å, where F had 2 Y at 2.27 Å and 4 F at 2.68 to 2.71 Å. At a charge of 0, with one unpaired electron and 92% of the atoms' spin on one O, it has 2 Y at 2.32 Å, 5 F at 2.53 to 2.87 Å and 1 Sr at 2.71 Å, where F had 2 Y at 2.27 Å and 5 F at 2.68 to 2.89 Å. At a charge of +1, with two unpaired electrons and 84% of the atoms' spin on one O, it has 6 F at 2.38 to 2.73 Å and 2 Y at 2.41 Å, where F had 2 Y at 2.27 Å and 4 F at 2.68 to 2.71 Å, and lies 0.4 Å off the site. At a charge of +2, with one unpaired electron and 62% of the atoms' spin on one O, it has 3 F at 1.52 to 2.39 Å, where F had 2 Y at 2.27 Å and 4 F at 2.68 to 2.71 Å (of which 2 Y are now 2.53 to 2.96 Å away and 2 F are now 3.29 to 4.14 Å away), and lies 1.9 Å off the site, and one F atom has moved 2.0 Å towards the defect's site. At a charge of +3, it has 3 F at 1.46 to 2.09 Å, where F had 2 Y at 2.27 Å and 4 F at 2.68 to 2.71 Å (of which 2 Y are now 2.48 to 3.04 Å away and 2 F are now 3.20 to 3.86 Å away), and lies 1.7 Å off the site, and one F atom has moved 2.1 Å towards the defect's site.", "At a charge of +3, HSE06 leaves a force of 2.0 eV/Å, net of any in the perfect cell, on an atom, so that state might gain up to some tenths of an eV by relaxing.", "The charge +2 is stable by only 0.02 eV, which is within this method's error, so it may not be stable at all. In the study in r²SCAN, the last hole at a charge of +3, +2 and +1 is bound hardly more deeply, if at all, than one that traps itself in the perfect crystal, which gains 1.85 eV with its self-interaction avoided. So it may belong or pass to the host, and those charges may not be stable. HSE06 often makes so wide a gap too narrow, by a few tenths of an eV or, in the widest, by over 2 eV, so levels may lie further from one edge or both than is given, and one just inside the true gap may be missed."], "on_the_method": {"known_error": "Only two deep acceptors' levels were checked, which were 0.06 and 0.13 eV deeper than measured."}}, "run_times": {"this_property": ["Our DFT code, r²SCAN single point (14 atoms, 48 k-points): 7 s on 4 vCPUs (AMD EPYC).", "Our DFT code, HSE06 single point with band energies (14 atoms, 36 k-points, bands at 3 k-points): 39 s on 16 vCPUs (AMD EPYC).", "Our DFT code, r²SCAN single point with band energies (14 atoms, 108 k-points, bands at 4 k-points): 11 s on 4 vCPUs (AMD EPYC).", "Our DFT code, r²SCAN DFPT Γ-point phonons, permittivity and Born charges with their ground state (14 atoms, 48 k-points, further k-points of its own for the field's response): 29 s on 16 vCPUs (AMD EPYC).", "pydefect, finite-size charge corrections, 28 runs: 2 to 3 s each on 4 vCPUs, summing to 63 s.", "Its runs, timed or not, include those on the perfect crystal, and the semilocal search for the defect's structures."]}}